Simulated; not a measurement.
{"material": "amorphous Y₅₆Si₄₄ oxynitride with 5% N", "family": "amorphous high-κ oxides", "design": {"base": "Y", "second": "Si", "second_percent": 44, "third": null, "third_percent": 0, "fourth": null, "fourth_percent": 0, "nitrogen": 5}, "nominal_atomic_percent": {"N": 3.13, "O": 59.53, "Si": 16.43, "Y": 20.91}, "method": "One cell of this glass, which learned potentials quenched from the melt and DFT then relaxed. One cell's values scatter about the glass's. Springs kept the hot anions from pairing. So fast a quench leaves more disorder than a real glass has, and the composition may really crystallise or unmix. VASP then calculated the cells in r²SCAN+rVV10 at one k-point, without spin. A cell counts as relaxed if no force is over 0.15 eV/Å. A learned potential proposes how the ions follow a strain or a field, and directions in which it slides are pinned. That can leave one cell's modulus a fifth too high. The moduli are Voigt's averages, an upper bound. Neighbours are counted within 1.32 times the cation's usual distance to its three nearest anions, and their means are over the cations. The mean bond length averages each kind of bond's median. The formation energy is from the elements' crystals and molecules, whose runs had their own cutoff and k-meshes, with no correction. The electrons' responses are plain r²SCAN's. The spectrum is of independent electrons on a finer mesh, with the empty bands raised by HSE06's shift. Tauc's line is fitted where α is 30,000 to 200,000 per cm, and no gap is given where it ends well below the cells' lowest transitions. The index is at 633 nm, from ε∞ in a finite field, with that spectrum's dispersion.", "check_against_measurements": {"summary": "Against measurements on dense films and bulk glasses of oxides and oxynitrides, this method's mean error, and its root-mean-square error in a change, were: density 1% low and 5% (45 cases); Young's modulus 18% low and 21% (29 cases); index 1% high and 3% (34 cases); dielectric constant κ 3% low and 37% (76 cases); Tauc gap 13% low and 23% (31 cases, and 1 with no value). Over amorphous materials of all sorts, they were 1% high and 2% for 50 bond lengths, and 1% high and 13% for 53 coordination numbers. No formation energy or thermal conductivity was compared.", "properties": {"density": {"bar": "met", "least_change_taken_as_resolved": "12%"}, "Young's modulus": {"bar": "missed, with an error in a change of 21% (23% among films), against a bar of 11% and 64% for predicting no change", "least_change_taken_as_resolved": "26%"}, "refractive index": {"bar": "missed, with an error in a change of 4.1% among films, against a bar of 3.5% and 19% for predicting no change", "least_change_taken_as_resolved": "7%"}, "dielectric constant κ": {"bar": "missed, with an error in a change of 37% (45% among films), against a bar of 15% and 90% for predicting no change", "least_change_taken_as_resolved": "57%"}, "Tauc gap": {"bar": "missed, with an error in a change of 23%, against a bar of 9% and 39% for predicting no change", "least_change_taken_as_resolved": "26%"}, "mean bond length": {"bar": "missed, with an error in a change of 2.7% among films, against a bar of 2% and 22% for predicting no change", "least_change_taken_as_resolved": "4%"}, "mean coordination number": {"bar": "missed, with an error in a change of 13% (15% among films), against a bar of 10% and 69% for predicting no change", "least_change_taken_as_resolved": "17%"}}}, "atoms_in_the_cell": {"N": 3, "O": 59, "Si": 16, "Y": 21}, "density_g_per_cm3": 4.106, "youngs_modulus_gpa": 104.534, "mean_coordination": 5.405, "mean_bond_length_angstrom": 2.099, "formation_energy_ev_per_atom": -3.423, "static_dielectric_constant": 11.396, "refractive_index": 1.803, "tauc_gap_ev": 5.992, "bulk_modulus_gpa": 82.612, "shear_modulus_gpa": 40.545, "electronic_dielectric_constant": 3.182, "hse06_gap_between_levels_at_gamma_ev": 4.87, "failures": [], "structure_from_the_learned_potential": {"cubic_cell_side_angstrom": 11.044, "positions_angstrom": {"N": [[4.045, 0.892, 4.98], [9.004, 6.939, 9.04], [0.753, 6.433, 5.159]], "O": [[1.907, 1.087, 8.172], [7.179, 5.338, 7.488], [8.255, 3.949, 3.9], [10.471, 8.684, 2.884], [6.362, 1.508, 2.542], [10.407, 0.175, 7.673], [3.345, 0.257, 2.25], [2.893, 3.77, 10.732], [10.334, 8.672, 6.278], [5.182, 9.652, 9.08], [0.715, 1.15, 5.445], [5.297, 3.839, 1.12], [8.702, 0.231, 1.544], [4.526, 6.927, 1.037], [1.549, 4.037, 4.524], [1.797, 9.046, 2.079], [6.941, 2.884, 8.285], [0.482, 2.602, 10.468], [5.753, 10.125, 6.001], [9.25, 3.199, 1.447], [1.202, 7.169, 10.186], [5.348, 5.865, 3.419], [7.956, 10.697, 8.123], [7.438, 9.573, 3.91], [4.774, 4.539, 8.57], [6.272, 10.348, 1.38], [1.655, 2.713, 1.679], [9.893, 9.517, 9.644], [4.627, 8.438, 3.206], [6.785, 7.573, 1.854], [0.848, 6.874, 7.657], [9.42, 6.207, 6.553], [1.529, 9.233, 8.555], [9.876, 2.745, 6.248], [6.796, 4.823, 10.099], [1.528, 11.036, 0.229], [1.425, 4.097, 8.118], [3.673, 6.929, 5.944], [9.108, 0.503, 5.096], [9.684, 7.677, 0.5], [0.572, 4.996, 0.35], [1.466, 9.44, 4.58], [0.528, 0.17, 2.804], [1.796, 6.163, 2.825], [9.559, 3.879, 8.867], [4.224, 1.371, 10.117], [3.597, 3.319, 6.256], [4.707, 1.043, 7.582], [4.052, 3.002, 3.576], [3.566, 9.562, 0.234], [3.367, 9.926, 6.836], [7.229, 7.869, 7.021], [3.395, 7.264, 8.722], [9.477, 1.116, 9.861], [6.943, 1.491, 11.001], [10.516, 4.993, 3.032], [7.647, 8.882, 10.627], [10.399, 2.41, 3.653], [6.044, 2.997, 5.268]], "Si": [[10.804, 7.13, 6.3], [9.559, 3.657, 2.977], [7.153, 0.702, 1.362], [8.204, 6.719, 7.609], [0.647, 9.666, 3.201], [9.021, 8.199, 10.142], [2.554, 10.286, 1.236], [4.439, 0.022, 6.355], [1.381, 3.6, 0.322], [10.231, 1.613, 5.122], [9.396, 10.847, 8.865], [4.472, 2.546, 5.119], [5.37, 7.137, 2.474], [6.377, 4.384, 8.605], [0.837, 5.332, 3.878], [1.841, 7.698, 8.814]], "Y": [[5.569, 8.727, 0.044], [2.771, 7.679, 4.182], [6.112, 3.868, 3.108], [3.064, 10.625, 9.334], [5.494, 10.511, 3.571], [4.915, 8.22, 7.258], [7.951, 3.626, 6.174], [0.575, 7.111, 1.219], [2.365, 5.174, 6.426], [4.575, 5.221, 10.774], [8.348, 3.164, 10.447], [3.313, 2.72, 8.468], [1.05, 10.312, 6.653], [8.179, 9.77, 5.923], [10.734, 1.097, 0.908], [11.03, 2.269, 8.247], [6.228, 0.62, 9.064], [4.037, 2.132, 1.084], [10.896, 5.477, 9.249], [1.959, 1.875, 3.756], [8.388, 9.021, 2.02]]}}, "structure_relaxed_by_dft": {"cubic_cell_side_angstrom": 11.012, "positions_angstrom": {"N": [[3.966, 0.85, 4.967], [8.946, 6.892, 8.981], [0.797, 6.436, 5.119]], "O": [[1.901, 1.068, 8.09], [7.206, 5.259, 7.361], [8.202, 3.921, 3.916], [10.46, 8.601, 2.895], [6.319, 1.511, 2.539], [10.329, 0.184, 7.606], [3.318, 0.266, 2.23], [2.917, 3.768, 10.739], [10.339, 8.691, 6.227], [5.18, 9.627, 9.053], [0.555, 1.006, 5.346], [5.367, 3.853, 1.101], [8.692, 0.236, 1.554], [4.565, 6.913, 1.029], [1.518, 3.988, 4.512], [1.812, 8.984, 2.061], [6.889, 2.854, 8.281], [0.555, 2.543, 10.411], [5.754, 10.113, 5.978], [9.185, 3.224, 1.441], [1.227, 7.111, 10.169], [5.218, 5.859, 3.453], [7.906, 10.667, 8.128], [7.519, 9.666, 3.921], [4.742, 4.549, 8.47], [6.278, 10.3, 1.4], [1.628, 2.686, 1.681], [9.866, 9.465, 9.584], [4.66, 8.447, 3.19], [6.837, 7.488, 1.939], [0.877, 6.875, 7.624], [9.453, 6.22, 6.501], [1.523, 9.205, 8.556], [10.069, 2.975, 6.231], [6.753, 4.881, 9.988], [1.501, 10.964, 0.207], [1.437, 4.1, 8.14], [3.672, 6.896, 5.945], [8.707, 1.037, 5.355], [9.667, 7.615, 0.469], [0.541, 4.944, 0.346], [1.519, 9.392, 4.561], [0.504, 0.118, 2.767], [1.827, 6.093, 2.801], [9.53, 3.843, 8.905], [4.198, 1.372, 10.105], [3.524, 3.266, 6.226], [4.688, 1.036, 7.567], [4.001, 2.964, 3.528], [3.574, 9.542, 0.224], [3.377, 9.863, 6.845], [7.238, 7.845, 6.935], [3.43, 7.267, 8.732], [9.45, 1.106, 9.843], [6.915, 1.489, 10.988], [10.467, 5.001, 3.028], [7.635, 8.856, 10.613], [10.34, 2.399, 3.619], [5.96, 2.93, 5.239]], "Si": [[10.813, 7.139, 6.257], [9.499, 3.67, 2.971], [7.141, 0.699, 1.377], [8.198, 6.661, 7.511], [0.672, 9.592, 3.192], [8.986, 8.148, 10.087], [2.542, 10.245, 1.222], [4.416, 0.011, 6.342], [1.389, 3.572, 0.318], [10.148, 1.749, 5.152], [9.363, 10.814, 8.845], [4.391, 2.502, 5.081], [5.378, 7.113, 2.488], [6.351, 4.394, 8.497], [0.842, 5.303, 3.866], [1.86, 7.67, 8.804]], "Y": [[5.558, 8.707, 0.04], [2.818, 7.606, 4.148], [6.075, 3.888, 3.135], [3.06, 10.589, 9.303], [5.501, 10.507, 3.577], [4.923, 8.176, 7.228], [7.911, 3.265, 6.161], [0.569, 7.04, 1.226], [2.356, 5.142, 6.415], [4.572, 5.223, 10.716], [8.246, 3.215, 10.451], [3.296, 2.71, 8.452], [1.074, 10.277, 6.64], [8.161, 9.833, 5.948], [10.703, 1.085, 0.886], [11.003, 2.274, 8.246], [6.193, 0.623, 9.068], [4.068, 2.144, 1.118], [10.846, 5.471, 9.215], [1.894, 1.828, 3.723], [8.397, 8.974, 2.022]]}}, "run_times": ["melt and quench on the learned potential PET-MAD-S 1.6 (with VASP's single points, to correct its pressure), 6 runs (99 to 102 atoms): 3,904 to 12,488 s each on 4 vCPUs (AMD EPYC, Intel Xeon).", "r²SCAN+rVV10 relaxation in VASP, 6 runs (99 to 102 atoms): 410 to 747 s each on 16 vCPUs (AMD EPYC).", "r²SCAN response to a field in VASP, 4 runs (99 to 102 atoms): 1,742 to 2,207 s each on 16 vCPUs (AMD EPYC).", "r²SCAN+rVV10 force constants in VASP, 4 runs (99 to 102 atoms): 668 to 1,056 s each on 16 vCPUs (AMD EPYC).", "r²SCAN+rVV10 elastic constants in VASP, 6 runs (99 to 102 atoms): 824 to 1,158 s each on 16 vCPUs (AMD EPYC, Intel Xeon).", "HSE06 levels in VASP, 4 runs (99 to 102 atoms): 247 to 306 s each on 16 vCPUs (AMD EPYC).", "r²SCAN optical spectrum in VASP, 4 runs (99 to 102 atoms): 865 to 1,136 s each on 16 vCPUs (AMD EPYC)."]}